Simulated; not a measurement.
{"material": "monolayer GeS on Pd(100)", "family": "contacts to monolayer semiconductors", "design": {"channel": "GeS", "contact": "Pd", "face": "(100)"}, "system": "monolayer GeS on Pd(100)", "channel": "GeS", "contact": "Pd", "contact_structure": "fcc", "contact_face": "(100)", "method": "One unstrained sheet on a slab of the contact, relaxed in r²SCAN+rVV10 by our DFT code, with 0.1 eV of Gaussian smearing, from a structure that the learned potential PET-MAD had chosen and relaxed. The free sheet's HSE06 band edges, with spin–orbit shifts from r²SCAN in VASP, are placed by the electrostatic potential at the sheet's innermost atoms. The values are the cells' weighted mean.", "check_against_measurements": {"summary": "Against published spectra of 18 monolayers on clean conductors (such as those of Bruix et al.), hole barriers were 0.20 eV off (root mean square, and 0.64 at worst), and the change from one channel to another 0.13 eV off, while three monolayer transistors' electron barriers (Xing et al. and Liu et al.) were 0.16 to 0.63 eV under the calculated ones. The change from one contact to another is much less sure: in those spectra it was 0.23 eV off, no better than predicting no change (0.20), and in devices, mostly of thicker flakes that were calculated as one sheet, it was 0.34 eV off against 0.42, a gain that rests on one laboratory's series, with only 5 of 14 large calculated changes measured at half their size or more. One more measured contact gave no result, as its relaxation didn't settle. A later comparison, with one spectrum each of MoSSe, WSSe, PtTe₂, phosphorene, arsenene and PbI₂ (such as that of Sakano et al.), was worse: their hole barriers were 0.38 eV off (0.73 for phosphorene), and a change of channel 0.41 eV, against 0.73 for predicting none. Beyond those, only the dichalcogenides of Mo and W, PtSe₂, InSe and GaSe were compared. The other properties, the metallic compounds and most of the other contacts weren't.", "properties": {"electron barrier": {"bar": "missed, with an error of 0.23 eV in a change of contact in spectra, against 0.20 for predicting no change, though it met the bar in devices and, over all the spectra, for a change of channel", "least_change_taken_as_resolved": "0.45 eV"}, "hole barrier": {"bar": "missed, with an error of 0.23 eV in a change of contact in spectra, against 0.20 for predicting no change, though it met the bar in devices and, over all the spectra, for a change of channel", "least_change_taken_as_resolved": "0.45 eV"}}, "failed": {"a barrier's change between two contacts, against spectra": "an error in a change of 0.23 eV, against a bar of 0.40 and 0.20 for predicting no change, though it beat that against devices"}}, "limits": "This is an ideal, clean and static contact to an undoped sheet, unlike a metal that is evaporated straight onto one. The free sheet's edges are moved rigidly, which leaves out the contact's screening of the gap and the mixing of their states. Barriers read from transistors can be far lower. Only pure Fe, Co and Ni have spin, and no charge density wave is looked for, though a contact's free top layer can relax into one. The sheet can shift one thin slab's work function by up to about 0.3 eV.", "caution": "Some of these results are doubtful; see the notes after them.", "definitions": "The electron barrier is the sheet's conduction edge less the Fermi level, and the hole barrier the Fermi level less its valence edge. The spacing is between the two facing planes of atoms. The work of separation parts the two without letting either relax.", "free_sheet": {"structure": "puckered", "lattice_A": [3.532, 4.607], "ionisation_energy_eV": 5.555, "electron_affinity_eV": 3.155}, "values": {"electron_barrier_eV": 1.159, "hole_barrier_eV": 1.241, "work_function_of_slab_underside_eV": 5.17, "vacuum_level_change_on_adding_sheet_eV": -0.844, "rigid_work_of_separation_J_per_m2": 3.173, "spacing_between_outer_planes_A": 1.75}, "cells": [{"contact_thickness": "5 planes", "contact_strains": [0.024, -0.0303], "area_A2": 97.64, "weight": 0.5, "values": {"electron_barrier_eV": 1.16, "hole_barrier_eV": 1.24, "work_function_of_slab_underside_eV": 5.169, "vacuum_level_change_on_adding_sheet_eV": -0.843, "rigid_work_of_separation_J_per_m2": 3.155, "spacing_between_outer_planes_A": 1.751}, "largest_force_eV_per_A": 0.034, "structure_from_learned_potential": {"cell_A": [[7.065, 4.607, 0.0], [-7.065, 9.213, 0.0], [0.0, 0.0, 26.827]], "symbols": ["Ge", "Ge", "S", "S", "Ge", "Ge", "S", "S", "Ge", "Ge", "S", "S", "Ge", "Ge", "S", "S", "Ge", "Ge", "S", "S", "Ge", "Ge", "S", "S", "Pd", "Pd", "Pd", "Pd", "Pd", "Pd", "Pd", "Pd", "Pd", "Pd", "Pd", "Pd", "Pd", "Pd", "Pd", "Pd", "Pd", "Pd", "Pd", "Pd", "Pd", "Pd", "Pd", "Pd", "Pd", "Pd", "Pd", "Pd", "Pd", "Pd", "Pd", "Pd", "Pd", "Pd", "Pd", "Pd", "Pd", "Pd", "Pd", "Pd", "Pd", "Pd", "Pd", "Pd", "Pd", "Pd", "Pd", "Pd", "Pd", "Pd", "Pd", "Pd", "Pd", "Pd", "Pd", "Pd", "Pd", "Pd", "Pd", "Pd", "Pd", "Pd", "Pd", "Pd", "Pd"], "positions_A": [[-1.757, 13.652, 16.374], [0.267, 15.508, 19.201], [-1.591, 14.154, 18.708], [0.283, 16.584, 17.032], [-1.751, 18.259, 16.812], [0.141, 20.517, 19.18], [-1.622, 18.758, 19.055], [0.188, 20.897, 16.836], [1.588, 9.28, 16.901], [3.511, 10.979, 19.247], [1.842, 8.969, 19.254], [3.252, 11.078, 16.866], [1.906, 13.938, 16.315], [3.369, 14.942, 19.787], [1.678, 13.662, 18.61], [3.683, 16.276, 17.942], [2.155, 17.916, 16.993], [3.844, 20.448, 19.228], [1.989, 18.963, 19.095], [3.805, 21.128, 16.887], [5.394, 14.439, 16.603], [6.876, 14.863, 19.827], [5.116, 13.428, 18.89], [7.034, 15.729, 17.654], [4.91, 6.402, 14.966], [3.316, 4.231, 14.931], [1.62, 2.144, 14.992], [0.029, -0.024, 14.837], [2.666, 8.18, 14.918], [1.186, 5.937, 15.085], [-0.504, 3.91, 14.839], [0.48, 9.942, 14.847], [-1.128, 7.854, 15.071], [-2.667, 5.682, 14.949], [-1.622, 11.68, 14.893], [-3.281, 9.581, 14.861], [-4.907, 7.379, 14.931], [-0.272, 1.949, 12.901], [5.163, 4.43, 12.901], [3.532, 2.303, 12.901], [-5.163, 9.391, 12.901], [-2.446, 3.721, 12.901], [2.989, 6.201, 12.901], [1.359, 4.075, 12.901], [2.446, 10.099, 12.901], [0.815, 7.973, 12.901], [-0.815, 5.847, 12.901], [0.272, 11.871, 12.901], [-1.359, 9.745, 12.901], [-2.989, 7.619, 12.901], [1.63, 2.126, 10.922], [0.0, 0.0, 10.922], [-1.63, 11.694, 10.922], [-3.261, 9.568, 10.922], [-0.544, 3.898, 10.922], [4.891, 6.378, 10.922], [3.261, 4.252, 10.922], [-2.717, 5.67, 10.922], [2.717, 8.15, 10.922], [1.087, 6.024, 10.922], [-4.891, 7.442, 10.922], [0.544, 9.922, 10.922], [-1.087, 7.796, 10.922], [3.532, 2.303, 8.949], [-5.163, 9.391, 8.949], [0.272, 11.871, 8.949], [-1.359, 9.745, 8.949], [1.359, 4.075, 8.949], [-0.272, 1.949, 8.949], [5.163, 4.43, 8.949], [-0.815, 5.847, 8.949], [-2.446, 3.721, 8.949], [2.989, 6.201, 8.949], [-2.989, 7.619, 8.949], [2.446, 10.099, 8.949], [0.815, 7.973, 8.949], [-1.63, 11.694, 7.0], [-3.261, 9.568, 7.0], [-4.891, 7.442, 7.0], [0.544, 9.922, 7.0], [3.261, 4.252, 7.0], [1.63, 2.126, 7.0], [0.0, 0.0, 7.0], [1.087, 6.024, 7.0], [-0.544, 3.898, 7.0], [4.891, 6.378, 7.0], [-1.087, 7.796, 7.0], [-2.717, 5.67, 7.0], [2.717, 8.15, 7.0]]}, "structure_after_dft": {"cell_A": [[7.065, 4.607, 0.0], [-7.065, 9.213, 0.0], [0.0, 0.0, 26.827]], "symbols": ["Ge", "Ge", "S", "S", "Ge", "Ge", "S", "S", "Ge", "Ge", "S", "S", "Ge", "Ge", "S", "S", "Ge", "Ge", "S", "S", "Ge", "Ge", "S", "S", "Pd", "Pd", "Pd", "Pd", "Pd", "Pd", "Pd", "Pd", "Pd", "Pd", "Pd", "Pd", "Pd", "Pd", "Pd", "Pd", "Pd", "Pd", "Pd", "Pd", "Pd", "Pd", "Pd", "Pd", "Pd", "Pd", "Pd", "Pd", "Pd", "Pd", "Pd", "Pd", "Pd", "Pd", "Pd", "Pd", "Pd", "Pd", "Pd", "Pd", "Pd", "Pd", "Pd", "Pd", "Pd", "Pd", "Pd", "Pd", "Pd", "Pd", "Pd", "Pd", "Pd", "Pd", "Pd", "Pd", "Pd", "Pd", "Pd", "Pd", "Pd", "Pd", "Pd", "Pd", "Pd"], "positions_A": [[-1.758, 13.629, 16.284], [0.332, 15.329, 19.23], [-1.538, 14.046, 18.628], [0.385, 16.491, 17.15], [-1.735, 18.168, 16.729], [0.231, 20.344, 19.118], [-1.528, 18.631, 18.978], [0.256, 20.907, 16.796], [1.531, 9.261, 16.847], [3.617, 10.824, 19.258], [1.928, 8.862, 19.193], [3.233, 10.985, 16.877], [1.898, 13.846, 16.292], [3.43, 14.508, 19.926], [1.726, 13.475, 18.61], [3.89, 16.056, 18.24], [2.423, 17.498, 17.118], [3.912, 20.317, 19.184], [2.108, 18.789, 19.057], [3.82, 21.088, 16.826], [5.228, 14.538, 16.68], [6.976, 14.68, 19.846], [5.21, 13.218, 18.953], [7.068, 15.563, 17.672], [4.938, 6.386, 14.92], [3.249, 4.259, 14.976], [1.611, 2.101, 15.024], [0.042, -0.046, 14.801], [2.669, 8.197, 14.9], [1.125, 6.012, 14.932], [-0.462, 3.912, 14.805], [0.489, 9.946, 14.78], [-1.148, 7.93, 15.106], [-2.625, 5.696, 14.968], [-1.634, 11.66, 14.868], [-3.298, 9.569, 14.83], [-4.89, 7.353, 14.883], [-0.272, 1.949, 12.875], [5.163, 4.43, 12.875], [3.532, 2.303, 12.875], [-5.163, 9.391, 12.875], [-2.446, 3.721, 12.875], [2.989, 6.201, 12.875], [1.359, 4.075, 12.875], [2.446, 10.099, 12.875], [0.815, 7.973, 12.875], [-0.815, 5.847, 12.875], [0.272, 11.871, 12.875], [-1.359, 9.745, 12.875], [-2.989, 7.619, 12.875], [1.63, 2.126, 10.912], [0.0, 0.0, 10.912], [-1.63, 11.694, 10.912], [-3.261, 9.568, 10.912], [-0.544, 3.898, 10.912], [4.891, 6.378, 10.912], [3.261, 4.252, 10.912], [-2.717, 5.67, 10.912], [2.717, 8.15, 10.912], [1.087, 6.024, 10.912], [-4.891, 7.442, 10.912], [0.544, 9.922, 10.912], [-1.087, 7.796, 10.912], [3.532, 2.303, 8.963], [-5.163, 9.391, 8.963], [0.272, 11.871, 8.963], [-1.359, 9.745, 8.963], [1.359, 4.075, 8.963], [-0.272, 1.949, 8.963], [5.163, 4.43, 8.963], [-0.815, 5.847, 8.963], [-2.446, 3.721, 8.963], [2.989, 6.201, 8.963], [-2.989, 7.619, 8.963], [2.446, 10.099, 8.963], [0.815, 7.973, 8.963], [-1.63, 11.694, 7.028], [-3.261, 9.568, 7.028], [-4.891, 7.442, 7.028], [0.544, 9.922, 7.028], [3.261, 4.252, 7.028], [1.63, 2.126, 7.028], [0.0, 0.0, 7.028], [1.087, 6.024, 7.028], [-0.544, 3.898, 7.028], [4.891, 6.378, 7.028], [-1.087, 7.796, 7.028], [-2.717, 5.67, 7.028], [2.717, 8.15, 7.028]]}}, {"contact_thickness": "6 planes", "contact_strains": [0.024, -0.0303], "area_A2": 97.64, "weight": 0.5, "values": {"electron_barrier_eV": 1.158, "hole_barrier_eV": 1.242, "work_function_of_slab_underside_eV": 5.172, "vacuum_level_change_on_adding_sheet_eV": -0.846, "rigid_work_of_separation_J_per_m2": 3.191, "spacing_between_outer_planes_A": 1.749}, "largest_force_eV_per_A": 0.019, "structure_from_learned_potential": {"cell_A": [[7.065, 4.607, 0.0], [-7.065, 9.213, 0.0], [0.0, 0.0, 28.916]], "symbols": ["Ge", "Ge", "S", "S", "Ge", "Ge", "S", "S", "Ge", "Ge", "S", "S", "Ge", "Ge", "S", "S", "Ge", "Ge", "S", "S", "Ge", "Ge", "S", "S", "Pd", "Pd", "Pd", "Pd", "Pd", "Pd", "Pd", "Pd", "Pd", "Pd", "Pd", "Pd", "Pd", "Pd", "Pd", "Pd", "Pd", "Pd", "Pd", "Pd", "Pd", "Pd", "Pd", "Pd", "Pd", "Pd", "Pd", "Pd", "Pd", "Pd", "Pd", "Pd", "Pd", "Pd", "Pd", "Pd", "Pd", "Pd", "Pd", "Pd", "Pd", "Pd", "Pd", "Pd", "Pd", "Pd", "Pd", "Pd", "Pd", "Pd", "Pd", "Pd", "Pd", "Pd", "Pd", "Pd", "Pd", "Pd", "Pd", "Pd", "Pd", "Pd", "Pd", "Pd", "Pd", "Pd", "Pd", "Pd", "Pd", "Pd", "Pd", "Pd", "Pd", "Pd", "Pd", "Pd", "Pd", "Pd"], "positions_A": [[1.69, 8.998, 18.849], [3.5, 10.95, 21.201], [1.703, 9.128, 21.21], [3.204, 10.993, 18.827], [1.862, 13.902, 18.254], [3.179, 14.597, 21.916], [1.592, 13.406, 20.513], [3.754, 16.026, 20.206], [5.265, 4.496, 18.3], [7.341, 6.102, 21.249], [5.432, 4.852, 20.676], [7.369, 7.276, 19.175], [5.354, 9.011, 18.785], [7.236, 11.207, 21.166], [5.454, 9.522, 21.036], [7.294, 11.612, 18.807], [5.033, 14.013, 18.776], [6.815, 15.196, 21.349], [5.167, 13.336, 21.09], [6.8, 15.497, 18.942], [9.403, 8.333, 19.123], [10.918, 11.141, 21.245], [9.098, 9.648, 21.073], [10.852, 11.907, 18.925], [4.904, 6.432, 16.93], [3.229, 4.269, 16.988], [1.606, 2.146, 17.0], [0.005, -0.008, 16.778], [2.723, 8.143, 16.811], [1.131, 6.003, 16.918], [-0.477, 3.905, 16.818], [0.535, 9.899, 16.856], [-1.134, 7.832, 17.053], [-2.66, 5.66, 16.932], [-1.644, 11.689, 16.936], [-3.301, 9.597, 16.815], [-4.894, 7.367, 16.882], [-0.272, 1.949, 14.874], [5.163, 4.43, 14.874], [3.532, 2.303, 14.874], [-5.163, 9.391, 14.874], [-2.446, 3.721, 14.874], [2.989, 6.201, 14.874], [1.359, 4.075, 14.874], [2.446, 10.099, 14.874], [0.815, 7.973, 14.874], [-0.815, 5.847, 14.874], [0.272, 11.871, 14.874], [-1.359, 9.745, 14.874], [-2.989, 7.619, 14.874], [1.63, 2.126, 12.893], [0.0, 0.0, 12.893], [-1.63, 11.694, 12.893], [-3.261, 9.568, 12.893], [-0.544, 3.898, 12.893], [4.891, 6.378, 12.893], [3.261, 4.252, 12.893], [-2.717, 5.67, 12.893], [2.717, 8.15, 12.893], [1.087, 6.024, 12.893], [-4.891, 7.442, 12.893], [0.544, 9.922, 12.893], [-1.087, 7.796, 12.893], [3.532, 2.303, 10.919], [-5.163, 9.391, 10.919], [0.272, 11.871, 10.919], [-1.359, 9.745, 10.919], [1.359, 4.075, 10.919], [-0.272, 1.949, 10.919], [5.163, 4.43, 10.919], [-0.815, 5.847, 10.919], [-2.446, 3.721, 10.919], [2.989, 6.201, 10.919], [-2.989, 7.619, 10.919], [2.446, 10.099, 10.919], [0.815, 7.973, 10.919], [-1.63, 11.694, 8.949], [-3.261, 9.568, 8.949], [-4.891, 7.442, 8.949], [0.544, 9.922, 8.949], [3.261, 4.252, 8.949], [1.63, 2.126, 8.949], [0.0, 0.0, 8.949], [1.087, 6.024, 8.949], [-0.544, 3.898, 8.949], [4.891, 6.378, 8.949], [-1.087, 7.796, 8.949], [-2.717, 5.67, 8.949], [2.717, 8.15, 8.949], [0.272, 11.871, 7.0], [-1.359, 9.745, 7.0], [-2.989, 7.619, 7.0], [2.446, 10.099, 7.0], [5.163, 4.43, 7.0], [3.532, 2.303, 7.0], [-5.163, 9.391, 7.0], [2.989, 6.201, 7.0], [1.359, 4.075, 7.0], [-0.272, 1.949, 7.0], [0.815, 7.973, 7.0], [-0.815, 5.847, 7.0], [-2.446, 3.721, 7.0]]}, "structure_after_dft": {"cell_A": [[7.065, 4.607, 0.0], [-7.065, 9.213, 0.0], [0.0, 0.0, 28.916]], "symbols": ["Ge", "Ge", "S", "S", "Ge", "Ge", "S", "S", "Ge", "Ge", "S", "S", "Ge", "Ge", "S", "S", "Ge", "Ge", "S", "S", "Ge", "Ge", "S", "S", "Pd", "Pd", "Pd", "Pd", "Pd", "Pd", "Pd", "Pd", "Pd", "Pd", "Pd", "Pd", "Pd", "Pd", "Pd", "Pd", "Pd", "Pd", "Pd", "Pd", "Pd", "Pd", "Pd", "Pd", "Pd", "Pd", "Pd", "Pd", "Pd", "Pd", "Pd", "Pd", "Pd", "Pd", "Pd", "Pd", "Pd", "Pd", "Pd", "Pd", "Pd", "Pd", "Pd", "Pd", "Pd", "Pd", "Pd", "Pd", "Pd", "Pd", "Pd", "Pd", "Pd", "Pd", "Pd", "Pd", "Pd", "Pd", "Pd", "Pd", "Pd", "Pd", "Pd", "Pd", "Pd", "Pd", "Pd", "Pd", "Pd", "Pd", "Pd", "Pd", "Pd", "Pd", "Pd", "Pd", "Pd", "Pd"], "positions_A": [[1.526, 9.264, 18.814], [3.619, 10.816, 21.225], [1.931, 8.856, 21.161], [3.228, 10.984, 18.845], [1.901, 13.839, 18.26], [3.435, 14.493, 21.897], [1.724, 13.474, 20.58], [3.898, 16.046, 20.216], [5.306, 4.413, 18.244], [7.394, 6.111, 21.192], [5.526, 4.829, 20.588], [7.456, 7.276, 19.111], [5.329, 8.95, 18.691], [7.298, 11.124, 21.078], [5.542, 9.411, 20.939], [7.323, 11.692, 18.76], [5.229, 14.552, 18.649], [6.978, 14.666, 21.825], [5.211, 13.21, 20.92], [7.071, 15.559, 19.657], [9.502, 8.271, 19.091], [10.978, 11.099, 21.15], [9.176, 9.569, 21.023], [10.884, 11.872, 18.793], [4.934, 6.385, 16.886], [3.241, 4.262, 16.946], [1.612, 2.098, 16.998], [0.044, -0.044, 16.768], [2.67, 8.201, 16.869], [1.121, 6.02, 16.89], [-0.457, 3.909, 16.773], [0.485, 9.942, 16.746], [-1.156, 7.931, 17.085], [-2.625, 5.697, 16.939], [-1.634, 11.66, 16.833], [-3.298, 9.568, 16.796], [-4.89, 7.35, 16.851], [-0.272, 1.949, 14.841], [5.163, 4.43, 14.841], [3.532, 2.303, 14.841], [-5.163, 9.391, 14.841], [-2.446, 3.721, 14.841], [2.989, 6.201, 14.841], [1.359, 4.075, 14.841], [2.446, 10.099, 14.841], [0.815, 7.973, 14.841], [-0.815, 5.847, 14.841], [0.272, 11.871, 14.841], [-1.359, 9.745, 14.841], [-2.989, 7.619, 14.841], [1.63, 2.126, 12.875], [0.0, 0.0, 12.875], [-1.63, 11.694, 12.875], [-3.261, 9.568, 12.875], [-0.544, 3.898, 12.875], [4.891, 6.378, 12.875], [3.261, 4.252, 12.875], [-2.717, 5.67, 12.875], [2.717, 8.15, 12.875], [1.087, 6.024, 12.875], [-4.891, 7.442, 12.875], [0.544, 9.922, 12.875], [-1.087, 7.796, 12.875], [3.532, 2.303, 10.921], [-5.163, 9.391, 10.921], [0.272, 11.871, 10.921], [-1.359, 9.745, 10.921], [1.359, 4.075, 10.921], [-0.272, 1.949, 10.921], [5.163, 4.43, 10.921], [-0.815, 5.847, 10.921], [-2.446, 3.721, 10.921], [2.989, 6.201, 10.921], [-2.989, 7.619, 10.921], [2.446, 10.099, 10.921], [0.815, 7.973, 10.921], [-1.63, 11.694, 8.977], [-3.261, 9.568, 8.977], [-4.891, 7.442, 8.977], [0.544, 9.922, 8.977], [3.261, 4.252, 8.977], [1.63, 2.126, 8.977], [0.0, 0.0, 8.977], [1.087, 6.024, 8.977], [-0.544, 3.898, 8.977], [4.891, 6.378, 8.977], [-1.087, 7.796, 8.977], [-2.717, 5.67, 8.977], [2.717, 8.15, 8.977], [0.272, 11.871, 7.041], [-1.359, 9.745, 7.041], [-2.989, 7.619, 7.041], [2.446, 10.099, 7.041], [5.163, 4.43, 7.041], [3.532, 2.303, 7.041], [-5.163, 9.391, 7.041], [2.989, 6.201, 7.041], [1.359, 4.075, 7.041], [-0.272, 1.949, 7.041], [0.815, 7.973, 7.041], [-0.815, 5.847, 7.041], [-2.446, 3.721, 7.041]]}}], "notes_on_the_results": {"notes": ["in the first cell, the atoms of the sheet's lowest plane lie from 1.38 to 2.21 Å over the contact's top plane, and the barriers are means over places that differ by up to 0.29 eV", "in the second cell, the atoms of the sheet's lowest plane lie from 1.37 to 2.22 Å over the contact's top plane, and the barriers are means over places that differ by up to 0.29 eV", "a bond in the sheet has changed by over 10%, so the barriers only say where the free sheet's edges would lie"]}, "run_times": ["starting structure from the learned potential PET-MAD, 2 runs (89 to 102 atoms): 90 to 163 s each on 16 vCPUs (AMD EPYC, Intel Xeon).", "r²SCAN+rVV10 relaxation in our DFT code (89 atoms): 2,128 s on 16 vCPUs (AMD EPYC).", "r²SCAN+rVV10 single point in our DFT code, 2 runs (89 to 102 atoms): 118 to 366 s each on 60 vCPUs (AMD EPYC).", "r²SCAN+rVV10 single points on the whole and its two parts in our DFT code (89 atoms): 281 s on 16 vCPUs (AMD EPYC).", "r²SCAN+rVV10 relaxation in our DFT code (102 atoms): 2,433 s on 60 vCPUs (AMD EPYC).", "r²SCAN+rVV10 single points on the whole and its two parts in our DFT code (102 atoms): 176 s on 60 vCPUs (Intel Xeon)."]}